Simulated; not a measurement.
{"formula": "VW4Mo4", "space_group": "Fmmm", "property": "plasma frequency and Fermi velocity", "method": {"name": "r²SCAN", "program": "The DFT code and BoltzTraP2 26.3.1", "known_error": "In our tests on 28 metals, its plasma frequencies missed the measured ones by 13% in the median and were mostly too high, most of all in the magnets Fe and FeSn, at 1.7 and 2.6 times the measured."}, "notes": ["The sums over the Fermi surface are at 300 K, without spin–orbit coupling. The plasma frequency is Drude's, unscreened. All electrons are taken to have one mean free path λ, which isn't calculated. Correlations that make electrons heavier are left out."], "caution": "Some of these results are doubtful; see the notes after them.", "structure": {"cell": {"a": 4.442, "b": 9.422, "c": 13.316}, "sites": [["V", "4a", 0, 0, 0], ["W", "8h", 0, 0.334, 0], ["W", "8i", 0, 0, 0.3338], ["Mo", "16m", 0, 0.1664, 0.1656]], "relaxed_in": "r²SCAN", "starting_structure": "a calculated one from the Alexandria database"}, "values": {"plasma_frequency_eV": 6.99, "rms_fermi_velocity_1e5_m_per_s": 8.19, "resistivity_times_mean_free_path_1e-16_ohm_m2": 8.67, "lowest_plasma_frequency_eV": 6.79, "highest_plasma_frequency_eV": 7.13, "resistivity_times_mean_free_path_along_best_axis_1e-16_ohm_m2": 8.17, "resistivity_times_mean_free_path_along_worst_axis_1e-16_ohm_m2": 9.39}, "ground_state": {"method": "r²SCAN", "program": "dft", "energy_above_hull_meV_per_atom": 7, "magnetic_order": "none"}, "notes_on_the_results": {"notes": ["The plasma frequency is 7.13 eV along b, 7.05 along a and 6.79 along c, with a root mean square of 6.99. On their own k-mesh, these sums have 0.43 states per eV and atom at the Fermi level.", "The resistivity times λ is 8.17 × 10⁻¹⁶ Ω m² along b, 8.54 along a and 9.39 along c, with a harmonic mean of 8.67.", "A check of the slopes at some points suggests that the interpolation makes the plasma frequency about 3% too low."]}, "run_times": {"this_property": ["r²SCAN single point with band energies (9 atoms, 324 k-points, bands at 121 k-points): 20 s on 4 vCPUs (AMD EPYC).", "r²SCAN single point with band energies, 23 runs (9 atoms, 324 k-points): from 12 s (bands at 259 k-points) to 26 s (bands at 1,313 k-points) on 16 vCPUs (AMD EPYC), summing to 7.6 min.", "BoltzTraP2, band interpolation and Boltzmann transport, 4 runs (9 atoms): from 14 s (9 bands, 259 irreducible k-points) to 29 s (9 bands, 1,781 irreducible k-points) on 4 vCPUs (Intel Xeon), summing to 79 s.", "BoltzTraP2, band interpolation and Boltzmann transport, 2 runs (9 atoms, 9 bands): 2.0 min (4,677 irreducible k-points) and 17 min (13,131 irreducible k-points) on 32 vCPUs (AMD EPYC).", "Together these used 12 vCPU-hours."]}}